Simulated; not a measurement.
{"material": "Au₈Al₃ with Pd on 16 of 32 Au sites", "family": "alloyed compounds of solder joints and wire bonds", "design": {"compound": "Au8Al3", "pad_additive": "Pd", "pad_percent": 50, "solder_additive": "none", "solder_percent": 40}, "formula": "Au4Pd4Al3", "started_from": "a structure of the plain compound from a list of calculated crystals, which a learned potential may have relaxed", "space_group_of_that_start": "R-3c", "method": "r²SCAN, at 0 K, with the cell and atoms relaxed and without spin–orbit coupling", "check_against_measurements": {"summary": "For plain compounds the change of volume passed its check against diffraction, where differences between two missed by 1.6 percentage points (root mean square, 106 crystals), or 2.1 for those of Fe and Co (19). So did an additive's effect on it in alloys without Fe or Co, missing by 0.8 in 10 series. The heat was compared with calorimetry on 52 crystals, and on 11 additions, whose effects it missed by 3.7 kJ for each mole of atoms, against a bar of 2.5, and the energy above rivals is unchecked.", "properties": {"change of volume": {"bar": "missed, with an error in an additive's effect of 1.01 percentage points in alloys with Fe or Co, the only ones that missed, against a bar of 1 and 1.7 for predicting no change", "least_change_taken_as_resolved": "2.2 percentage points"}, "heat of reaction": {"bar": "missed, with an error in a change of 11 kJ for each mole of atoms, against a bar of 8 and 27 for predicting no change", "least_change_taken_as_resolved": "11.1 kJ/mol of atoms"}}}, "warnings": "The compound is in the lowest of the ordered structures that were tried, which isn't always the one that is known, and it may form only when hot or under pressure. Most measured compounds of Cu, Ni, Fe and Co give out more heat than is calculated, so a positive heat needn't mean that one doesn't form. The rivals are the elements and a list of binary compounds, calculated in the same way, with no solid solutions or ternary compounds. Phonons aren't tested.", "volume_change_on_forming_from_the_solid_elements_percent": -3.14, "heat_of_formation_kJ_per_mole_of_atoms": -51.35, "energy_above_its_rivals_kJ_per_mole_of_atoms": 3.46, "rivals_lowest_mixture_by_shares_of_the_atoms": {"Au": 0.364, "Pd2Al": 0.273, "PdAl": 0.364}, "largest_move_of_an_atom_on_relaxing_angstrom": 0.38, "largest_strain_of_the_cells_shape_percent": 3.2, "passes_the_test_of_stability": true, "test_of_stability": "On relaxing, no atom moves by over 0.6 Å and the cell's shape strains by at most 12%. The crystal also lies at most 5 kJ for each mole of atoms above its rivals, or, if the compound without additives already lies above its own rivals, at most 5 kJ more than that.", "volume_cubic_angstrom_per_atom": 15.637, "density_g_per_cm3": 12.497, "structure_before_relaxing": {"cell_angstrom": [[7.587, 0.0, 0.0], [3.7935, 6.5705, 0.0], [3.7935, 2.1902, 13.8302]], "symbols": ["Al", "Al", "Al", "Al", "Al", "Al", "Al", "Al", "Al", "Al", "Al", "Al", "Au", "Pd", "Au", "Pd", "Au", "Au", "Au", "Au", "Au", "Pd", "Pd", "Pd", "Au", "Pd", "Au", "Pd", "Pd", "Pd", "Au", "Pd", "Au", "Pd", "Au", "Pd", "Au", "Pd", "Au", "Pd", "Au", "Pd", "Au", "Pd"], "fractional_positions": [[0.5, 0.5, 0.5], [0.0, 0.0, 0.0], [0.65627, 0.65627, 0.0312], [0.84373, 0.84373, 0.4688], [0.34373, 0.34373, 0.9688], [0.15627, 0.15627, 0.5312], [0.25, 0.93373, 0.25], [0.93373, 0.56627, 0.25], [0.56627, 0.25, 0.25], [0.75, 0.06627, 0.75], [0.06627, 0.43373, 0.75], [0.43373, 0.75, 0.75], [0.71751, 0.71751, 0.84747], [0.78249, 0.78249, 0.65253], [0.28249, 0.28249, 0.15253], [0.21751, 0.21751, 0.34747], [0.43714, 0.43714, 0.68857], [0.06286, 0.06286, 0.81143], [0.56286, 0.56286, 0.31143], [0.93714, 0.93714, 0.18857], [0.50379, 0.79609, 0.55118], [0.79609, 0.14893, 0.55118], [0.14893, 0.50379, 0.55118], [0.9962, 0.35107, 0.94882], [0.35107, 0.70391, 0.94882], [0.70391, 0.99621, 0.94882], [0.49621, 0.20391, 0.44882], [0.20391, 0.85107, 0.44882], [0.85107, 0.4962, 0.44882], [0.00379, 0.64893, 0.05118], [0.64893, 0.29609, 0.05118], [0.29609, 0.00379, 0.05118], [0.85277, 0.37499, 0.65713], [0.37499, 0.1151, 0.65713], [0.1151, 0.85277, 0.65713], [0.64723, 0.3849, 0.84287], [0.3849, 0.12501, 0.84287], [0.12501, 0.64723, 0.84287], [0.14723, 0.62501, 0.34287], [0.62501, 0.8849, 0.34287], [0.8849, 0.14723, 0.34287], [0.35277, 0.6151, 0.15713], [0.6151, 0.87499, 0.15713], [0.87499, 0.35277, 0.15713]]}, "structure_after_relaxing": {"cell_angstrom": [[7.4534, -0.0065, 0.0028], [3.7213, 6.5365, -0.1249], [3.7298, 1.9181, 14.0794]], "symbols": ["Al", "Al", "Al", "Al", "Al", "Al", "Al", "Al", "Al", "Al", "Al", "Al", "Au", "Pd", "Au", "Pd", "Au", "Au", "Au", "Au", "Au", "Pd", "Pd", "Pd", "Au", "Pd", "Au", "Pd", "Pd", "Pd", "Au", "Pd", "Au", "Pd", "Au", "Pd", "Au", "Pd", "Au", "Pd", "Au", "Pd", "Au", "Pd"], "fractional_positions": [[0.5, 0.5, 0.5], [0.0, -0.0, -0.0], [0.67121, 0.65949, 0.03435], [0.8648, 0.83403, 0.47555], [0.32879, 0.34051, 0.96565], [0.1352, 0.16597, 0.52445], [0.25367, 0.93737, 0.25177], [0.94069, 0.56652, 0.24837], [0.56841, 0.25117, 0.25125], [0.74633, 0.06263, 0.74823], [0.05931, 0.43348, 0.75163], [0.43159, 0.74883, 0.74875], [0.72955, 0.69906, 0.84819], [0.7637, 0.79856, 0.65854], [0.27045, 0.30094, 0.15181], [0.2363, 0.20144, 0.34146], [0.42977, 0.41285, 0.68503], [0.02995, 0.07414, 0.8166], [0.57023, 0.58715, 0.31497], [0.97005, 0.92586, 0.1834], [0.52103, 0.79732, 0.54282], [0.78743, 0.14611, 0.55521], [0.14101, 0.51717, 0.55697], [0.99296, 0.35147, 0.94845], [0.35835, 0.69982, 0.957], [0.70709, 0.9882, 0.94541], [0.47897, 0.20268, 0.45718], [0.21257, 0.85389, 0.44479], [0.85899, 0.48283, 0.44303], [0.00704, 0.64853, 0.05155], [0.64165, 0.30018, 0.043], [0.29291, 0.01179, 0.05459], [0.83098, 0.40162, 0.65143], [0.32566, 0.11181, 0.65862], [0.12333, 0.84483, 0.65074], [0.60949, 0.38943, 0.83841], [0.38134, 0.09812, 0.8448], [0.1404, 0.64217, 0.84183], [0.16902, 0.59838, 0.34857], [0.67434, 0.88819, 0.34138], [0.87667, 0.15517, 0.34926], [0.39051, 0.61057, 0.16159], [0.61866, 0.90188, 0.1552], [0.8596, 0.35783, 0.15817]]}, "additives_sites": "One ordered arrangement, the lowest that the learned potential PET-MAD found on relaxing candidates. It also gave the starting volume.", "unused_percentage": "Where the design's additive is \"none\", nothing is added, and the percentage beside it has no effect.", "run_times": ["search of arrangements with the learned potential PET-MAD (44 atoms): 833 s on 16 vCPUs (Intel Xeon).", "r²SCAN relaxation of the cell (44 atoms): 731 s on 16 vCPUs (AMD EPYC).", "r²SCAN relaxation of the cell (44 atoms): 766 s on 60 vCPUs (AMD EPYC).", "r²SCAN bands in the DFT code (44 atoms): 136 s on 60 vCPUs (AMD EPYC)."]}